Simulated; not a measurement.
{"formula": "CaAu2F12", "space_group": "C2", "property": "Seebeck coefficient against doping and temperature", "of": {"carriers": "holes"}, "method": {"name": "Boltzmann equation at a constant relaxation time, on r²SCAN's bands with spin–orbit coupling and without rVV10", "program": "The DFT code and BoltzTraP2 26.3.1", "known_error": "In our only tests with gaps over 1 eV in r²SCAN, on three oxides and TiCoSb, whose gaps reach 2.2 eV, it fell short of all 14 measured coefficients, typically by a third. Our checks add no k-points between the lines that a note describes, so a value can occasionally be off by several times what they show, above all where many bands cross near an edge, as in a supercell."}, "notes": ["Each mass is that of one parabolic band with as many holes and the same conductivity or Seebeck coefficient.", "The values without an axis are for grains of all orientations side by side. In so low a symmetry the axes are the conductivity's principal ones, which are found anew at each doping and temperature.", "While one sign of carrier conducts, the coefficient depends on how the relaxation time changes with energy, and not on its length. The second set of values has scattering in proportion to the density of states, which in doped crystals missed measurements by more, nearly always falling short, and sometimes had the wrong sign.", "Doping only moves the Fermi level in the static crystal's bands, which is crude at 10²¹ per cm³. Phonon drag and polarons are left out, and whether the crystal can be so doped or so heated isn't calculated.", "The remaining notes are on the crystal's structure and ground state.", "In our tests on compounds of Rh, Ir, Pd, Pt or Au with oxygen or a halogen, the gap in r²SCAN+rVV10 was typically 30 to 50% narrower than HSE06's, which may itself be too wide."], "caution": "Some of these results are doubtful; see the notes after them.", "structure": {"cell": {"a": 5.104, "b": 8.717, "c": 9.591, "beta": 100.35}, "sites": [["Ca", "2a", 0, 0, 0], ["Au", "4c", 0.0849, 0.6629, 0.2642], ["F", "4c", 0.0921, 0.5033, 0.8614], ["F", "4c", 0.1221, 0.8126, 0.8616], ["F", "4c", 0.146, 0.1734, 0.8567], ["F", "4c", 0.1865, 0.6542, 0.6277], ["F", "4c", 0.2171, 0.0135, 0.6218], ["F", "4c", 0.2414, 0.32, 0.6213]], "relaxed_in": "r²SCAN+rVV10", "starting_structure": "a guess, made by putting other elements into another crystal's structure, and relaxing or resizing it with learned potentials"}, "values": {"net_doping_per_cm3": [1e+18, 1e+19, 1e+20, 1e+21], "seebeck_coefficient_microvolt_per_K": {"300 K": [842, 643, 445, 246], "600 K": [861, 662, 463, 262], "900 K": [866, 668, 469, 268]}, "seebeck_coefficient_with_scattering_by_density_of_states_microvolt_per_K": {"300 K": [840, 642, 444, 251], "600 K": [881, 682, 484, 284], "900 K": [886, 688, 489, 289]}, "seebeck_coefficient_by_axis_microvolt_per_K": {"best conducting": {"300 K": [841, 642, 444, 246], "600 K": [860, 662, 463, 262], "900 K": [867, 668, 470, 268]}, "second": {"300 K": [877, 678, 480, 279], "600 K": [876, 678, 479, 277], "900 K": [874, 676, 477, 275]}, "third": {"300 K": [788, 589, 391, 188], "600 K": [817, 619, 420, 218], "900 K": [833, 635, 436, 234]}}, "conductivity_over_relaxation_time_1e18_per_ohm_m_s": {"300 K": [0.00087, 0.0087, 0.087, 0.83], "600 K": [0.00058, 0.0058, 0.058, 0.56], "900 K": [0.00044, 0.0044, 0.044, 0.42]}, "conductivity_over_relaxation_time_by_axis_1e18_per_ohm_m_s": {"best conducting": {"300 K": [0.0014, 0.014, 0.14, 1.4], "600 K": [0.00096, 0.0096, 0.095, 0.92], "900 K": [0.00072, 0.0072, 0.072, 0.69]}, "second": {"300 K": [0.00073, 0.0073, 0.073, 0.73], "600 K": [0.0006, 0.006, 0.059, 0.58], "900 K": [0.00047, 0.0047, 0.047, 0.46]}, "third": {"300 K": [0.00045, 0.0045, 0.044, 0.39], "600 K": [0.0002, 0.002, 0.02, 0.18], "900 K": [0.00013, 0.0013, 0.013, 0.12]}}, "fermi_level_below_the_valence_band_top_eV": {"300 K": [-0.21, -0.15, -0.09, -0.03], "600 K": [-0.45, -0.33, -0.21, -0.09], "900 K": [-0.7, -0.53, -0.35, -0.16]}, "conductivity_mass_in_electron_masses": {"300 K": [32, 32, 33, 34], "600 K": [48, 48, 48, 50], "900 K": [64, 64, 64, 66]}, "seebeck_mass_in_electron_masses": {"300 K": [15, 15, 15, 14], "600 K": [8.6, 8.6, 8.5, 8.1], "900 K": [6.0, 6.0, 5.9, 5.6]}, "highest_power_factor_over_relaxation_time_1e10_W_per_m_K2_s": {"300 K": 5.0, "600 K": 3.9, "900 K": 3.0}, "doping_at_that_power_factor_per_cm3": {"300 K": 1e+21, "600 K": 1e+21, "900 K": 1e+21}, "seebeck_coefficient_at_that_power_factor_microvolt_per_K": {"300 K": 246, "600 K": 262, "900 K": 268}, "gap_of_these_bands_eV": 2.47}, "ground_state": {"method": "r²SCAN+rVV10", "program": "dft", "energy_above_hull_meV_per_atom": 0, "magnetic_order": "none"}, "notes_on_the_results": {"notes": ["The holes are so heavy that they may hop rather than move in bands, which the calculation assumes.", "The bands have a gap of 2.47 eV, against a gap of 2.48 eV without spin–orbit coupling.", "Within 0.3 eV of their top, the valence bands have maxima at the zone-boundary point k = (0.5, 0.5, 0) (one valley, in one spin–orbit branch), at the zone-boundary point k = (0.5, 0.5, 0) (one valley, in one spin–orbit branch, 0.01 eV lower), at the zone-boundary point k = (0, 1, 0) (one valley, 0.04 eV lower), at the zone-boundary point k = (0.5, 0.5, 0) (one valley, 0.04 eV lower) and further off at other points. Here k is in the reciprocal axes of the conventional cell. Valleys with a barrier of under 15 meV between them count as one. Where the coupling parts the spins, a valley that is named for a point may lie beside it. Where two bands cross, the interpolation can make the crossing look like a valley.", "The sums count the calculated bands' states within 1.2 eV of the band edges, with BoltzTraP2's limit on the Fermi function's argument (fd._FD_XMAX) set to 60. For the second set, our script finds the mean squared velocity at each energy in bins of 0.005 meV, on up to eight randomly shifted k-meshes.", "BoltzTraP2 interpolated the bands from 1,172 k-points that symmetry leaves distinct, and misses further points near the edges by about 1 meV. The crystal's lattice planes lie up to 9.4 Å apart, so each k-point near a band edge was put on a line of 16 across the zone, at right angles to those planes. As a check, the sums were repeated with lines of half as many, and with a Fourier series that is smoother from one line to the next, each time with other random shifts. That changes the given tables of Seebeck coefficients and conductivities by 1% or less, with a coefficient's size taken as at least 86 μV/K and at most 500.", "The highest power factor is sought among the dopings of 10¹⁷ to 10²¹ per cm³ that give the coefficient the carriers' own sign, and leave the Fermi level within 0.5 eV of the gap. At 300, 600 and 900 K it is still rising at one of those limits.", "The remaining notes are on the crystal's structure and ground state.", "The crystal's relaxation began in space group P1 with 15 atoms in the primitive cell, and ended within 0.03 Å of the higher symmetry of space group C2.", "An estimate puts this formula's other structure higher. It rests on a stored DFT result in the DFT code's r²SCAN, shifted by a fit to the scale of the DFT code's r²SCAN+rVV10. Only the shift depends on a structure that a learned potential relaxed."]}, "run_times": {"this_property": ["r²SCAN single point (15 atoms, 60 k-points): 28 s on 4 vCPUs (AMD EPYC).", "r²SCAN single point (15 atoms, 224 k-points): 22 s on 16 vCPUs (AMD EPYC).", "r²SCAN single point with band energies, 2 runs (15 atoms, 60 k-points): 12 s (bands at 37 k-points) and 18 s (bands at 133 k-points) on 16 vCPUs (AMD EPYC).", "r²SCAN+SOC single point with band energies, 2 runs (15 atoms, 60 k-points): 64 s (bands at 78 k-points) and 95 s (bands at 114 k-points) on 16 vCPUs (Intel Xeon).", "r²SCAN+SOC single point with band energies, 5 runs (15 atoms, 60 k-points): from 2.6 min (bands at 206 k-points) to 3.7 min (bands at 205 k-points) on 16 vCPUs (Intel Xeon), summing to 15 min.", "BoltzTraP2, band interpolation and Boltzmann transport, 3 runs (15 atoms, 28 bands): from 35 s (588 irreducible k-points) to 57 s (1,172 irreducible k-points) on 4 vCPUs (AMD EPYC), summing to 2.3 min.", "BoltzTraP2, band interpolation and search for valleys (15 atoms, 28 bands, 152 irreducible k-points): 4 s on 4 vCPUs (AMD EPYC).", "Together these used 5.2 vCPU-hours."]}}